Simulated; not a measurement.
{"formula": "C9H10N2S2", "space_group": "P-1", "property": "spin–orbit splittings at the band edges", "method": {"name": "r²SCAN with spin–orbit coupling", "program": "dft", "known_error": "In our tests on 11 semiconductors with no atom heavier than tellurium, r²SCAN's split-off energies were typically 5% under the measured ones (in Carrier and Wei, arXiv:cond-mat/0403409), while its gaps are usually too narrow, and its spin splittings have had only one test against measurement (Sakano et al., arXiv:1205.3005)."}, "notes": ["The bands, and so the gap, were made self-consistent with spin–orbit coupling, with no atom moved.", "The crystal has an inversion, which with time reversal keeps every level twofold, so no band's spins are split.", "The remaining notes are on the crystal's structure and ground state.", "In a crystal of molecules, the gap in r²SCAN+rVV10 was typically 35 to 45% narrower than by G₀W₀ in our tests."], "values": {"r²SCAN_gap_without_the_coupling_eV": 2.41, "r²SCAN_gap_with_the_coupling_eV": 2.41, "valence_top_at": "Γ", "conduction_bottom_at": "Γ", "valence_spin_splitting_meV": 0, "valence_spin_splitting_coefficient_α_eV_Å": 0, "conduction_spin_splitting_meV": 0, "conduction_spin_splitting_coefficient_α_eV_Å": 0}, "structure": {"cell": {"a": 5.827, "b": 9.235, "c": 9.858, "alpha": 71.23, "beta": 78.11, "gamma": 78.63}, "sites": [["C", "2i", 0.0091, 0.1656, 0.1173], ["C", "2i", 0.033, 0.6937, 0.9863], ["C", "2i", 0.1031, 0.0953, 0.7463], ["C", "2i", 0.1433, 0.9448, 0.8504], ["C", "2i", 0.2282, 0.6599, 0.0585], ["C", "2i", 0.2248, 0.6814, 0.5251], ["C", "2i", 0.3388, 0.9102, 0.9229], ["C", "2i", 0.3812, 0.7686, 0.0264], ["C", "2i", 0.4297, 0.2758, 0.3467], ["H", "2i", 0.0192, 0.3543, 0.58], ["H", "2i", 0.0881, 0.3901, -0.0129], ["H", "2i", 0.1609, 0.1386, 0.173], ["H", "2i", 0.2206, 0.1783, 0.7361], ["H", "2i", 0.2587, 0.5501, 0.1405], ["H", "2i", 0.3149, 0.1935, 0.3516], ["H", "2i", 0.3236, 0.3783, 0.3707], ["H", "2i", 0.4576, 0.9956, 0.8962], ["H", "2i", 0.4621, 0.6929, 0.7596], ["H", "2i", 0.5318, 0.7427, 0.0833], ["N", "2i", 0.0618, 0.8698, 0.3325], ["N", "2i", 0.0802, 0.7246, 0.4246], ["S", "2i", 0.2337, 0.507, 0.6467], ["S", "2i", 0.3884, 0.8248, 0.5155]], "relaxed_in": "r²SCAN+rVV10", "starting_structure": "a measured one from the Crystallography Open Database"}, "ground_state": {"method": "r²SCAN+rVV10", "program": "dft", "energy_above_hull_meV_per_atom": 227, "magnetic_order": "none"}, "notes_on_the_results": {"notes": ["Without the coupling, neither edge is a threefold level that lies clear of the other bands, so no split-off energy is given.", "The remaining notes are on the crystal's structure and ground state.", "Its volume ends 7% smaller than in the measured structure from which it began. The calculation leaves out thermal and zero-point expansion."]}, "run_times": {"this_property": ["r²SCAN single point, 2 runs (46 atoms): 6 s (24 k-points) and 10 s (80 k-points) on 16 vCPUs (AMD EPYC).", "r²SCAN single point with band energies, 3 runs (46 atoms, 24 k-points): from 7 s (bands at 22 k-points) to 28 s (bands at 109 k-points) on 16 vCPUs, summing to 42 s.", "r²SCAN+SOC single point with band energies (46 atoms, 24 k-points, with a search for the band edges over many further k-points): 13 s on 16 vCPUs (AMD EPYC).", "Together these used 19 vCPU-minutes."]}}